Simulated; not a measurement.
{"material": "amorphous SiO₂/largely crystalline HfO₂ with an oxide layer of 75% P and 25% Li", "family": "dipole layers between amorphous silica and largely crystalline hafnia", "design": {"dopant": "Li", "codopant": "P", "share": 75}, "added_cations_1e14_per_cm2": {"Li": 1.81, "P": 5.44}, "method": "Learned potentials made this structure. NEP89 quenched the two films, and PET-MAD relaxed them, and then, with every mass set to 25 u, melted the middle of the stack at 5000 K, held it at 3200 K for 4.5 ps, cooled it to 1400 K in 9 ps and then to 100 K, and relaxed it. r²SCAN at 500 eV (PAW, Γ point, dipole correction) then relaxed it for up to 12 steps, towards 0.12 eV/Å. Atoms tagged 0 stayed where the potentials put them, and those tagged 2 moved as one body. The undoped stacks' and crystalline oxides' values were calculated beforehand in the DFT code, with the same PAW files. A threshold shift is the vacuum step of a blank, which is the same stack with a layer of HfO₂, less this stack's. In trials with P alone, no chain of bonds joined the silica to the hafnia in 3 of 16 cells. The shift of such a cell is that of two separate faces with the oxide between them, and not of a bonded gate stack.", "check_against_measurements": "This method missed its check: for six elements, differences between mean shifts were 0.32 V off, where 0.25 was allowed and predicting no change gives 0.44. That supports a large change's direction, and not its size. The other quantities are unchecked. No measured shift was compared for Li. No measured shift was compared for P.", "limits": "There is no silicon channel, gate metal or fixed charge, and the layer was put at the interface by hand. The potentials have no explicit long-range electrostatics. PET-MAD's energies favour large dipoles more than r²SCAN's do, so it probably exaggerates differences between layers. The slab's free faces can set its gap. The melt's height is fixed by an assumed volume for each oxide, which the added thickness mostly repeats.", "note": "This is one small glass. Its step scatters from glass to glass by 0.6 to 1.2 V, depending on the layer, so only the mean of many is a prediction. A state's shares are as the DFT code divides it among the atoms, and another division would give other shares.", "zero_of_the_shifts": "The blank only adds HfO₂ to HfO₂, which should shift nothing, yet its vacuum step lies 0.26 ± 0.05 V from that of the stack with no layer, for an unknown cause. So the zero of these shifts is unsure by about that much, and those from the blank were mostly more negative than the measured ones.", "threshold_shift_of_all_cells_V": {"mean": -0.681, "standard_error": 0.123, "cells": 127, "mean_from_the_stack_with_no_layer": -0.417}, "r2SCAN": {"vacuum_step_hafnia_less_silica_eV": -0.414, "slab_gap_eV": 3.986, "highest_filled_state_shares": {"O": 0.93, "Si": 0.06, "Hf": 0.0, "P": 0.0, "Li": 0.01}, "lowest_empty_state_shares": {"O": 0.42, "Si": 0.0, "Hf": 0.57, "P": 0.0, "Li": 0.0}, "threshold_shift_V": -1.266, "largest_force_left_eV_per_angstrom": 0.116, "dopants": {"Li": {"effective_coordination_number": 2.96, "oxygen_bond_angstrom": 1.936, "share_of_its_oxygens_on_Si": 0.33, "share_of_its_oxygens_on_Hf": 0.17}, "P": {"effective_coordination_number": 3.92, "oxygen_bond_angstrom": 1.537, "share_of_its_oxygens_on_Si": 0.39, "share_of_its_oxygens_on_Hf": 0.43}}, "Si_O_Si_bridges": 42, "oxygens_on_one_Si": 12, "O_O_bonds": 0}, "structure_from_the_learned_potentials": {"cell_angstrom": [10.5, 10.5, 30.0], "elements": "O O Si O O Si O Si Si O O O Si O O O O O O O O O O Si O O O O O Si Si O Si Si O O O O Si O O O O Si Si O Si Si Si O O Si Si O Si O O O Si O O O Si O Si O O Si O O O Si O O Hf O O O Hf O Hf O O O O O O Hf O O Hf O O O O O Hf O Hf O Hf O Hf O Hf Hf O Hf Hf Hf O Hf O O Hf O O Hf O Hf O Hf O O O O O O O O Hf Hf O Hf O O O O Hf O Hf O O O P O O O O Li O P O P O O P O O O Li O P O P O O O", "tags": "101110010000011110111100011001100101111000100010100000101101001000011010121221211211122112111121122211222212222121212122112212211112111222211212111111111111111111111111", "positions_angstrom": [[6.372, 8.709, 11.488], [4.267, 9.809, 8.926], [3.476, 1.1, 11.995], [7.35, 2.072, 11.831], [2.83, 2.499, 12.515], [1.011, 0.326, 6.879], [6.202, 9.382, 7.006], [9.481, 8.734, 11.741], [4.406, 6.244, 7.348], [1.91, 1.123, 5.778], [3.037, 5.492, 7.738], [6.726, 3.792, 5.318], [10.164, 8.204, 6.766], [1.07, 6.239, 10.078], [8.878, 8.693, 13.277], [2.902, 10.178, 12.537], [0.095, 10.042, 14.891], [7.624, 4.59, 7.736], [2.297, 8.951, 10.321], [8.634, 9.822, 10.897], [3.456, 5.915, 13.958], [3.085, 1.006, 10.4], [8.337, 10.475, 7.996], [10.288, 6.881, 9.308], [7.386, 8.302, 9.045], [2.004, 3.892, 9.489], [0.427, 9.386, 11.997], [5.408, 3.419, 7.6], [9.9, 5.67, 8.302], [1.969, 9.025, 11.897], [5.617, 8.145, 12.83], [10.489, 1.35, 7.584], [3.357, 1.663, 6.304], [1.637, 4.873, 10.693], [8.288, 2.269, 6.665], [0.567, 1.558, 13.27], [0.744, 3.922, 11.679], [8.129, 0.245, 15.014], [7.169, 9.453, 10.316], [9.252, 4.658, 5.814], [2.946, 2.609, 7.585], [0.332, 9.541, 6.153], [4.424, 7.284, 12.005], [2.288, 4.052, 7.914], [7.985, 3.82, 6.346], [8.599, 2.178, 9.3], [7.23, 2.005, 10.184], [4.647, 9.438, 7.385], [2.815, 10.204, 9.443], [0.233, 6.815, 6.131], [1.908, 10.267, 8.103], [6.268, 4.406, 8.589], [8.918, 1.454, 7.903], [4.84, 5.424, 5.982], [1.047, 0.844, 14.734], [10.433, 8.205, 8.38], [5.179, 9.143, 13.913], [5.077, 1.216, 12.444], [7.622, 9.087, 7.66], [9.519, 7.412, 10.726], [4.16, 0.255, 6.532], [5.475, 5.844, 8.556], [9.097, 9.429, 14.758], [4.175, 7.852, 7.138], [10.364, 5.351, 6.77], [8.543, 8.26, 6.607], [1.026, 4.237, 6.913], [1.29, 2.927, 12.839], [2.081, 7.555, 12.623], [4.233, 2.712, 5.388], [5.552, 3.673, 12.705], [5.255, 3.833, 6.003], [0.836, 7.103, 16.155], [6.675, 0.744, 24.621], [7.467, 1.964, 20.743], [6.678, 4.244, 24.631], [1.424, 0.742, 24.622], [9.103, 5.718, 18.064], [2.719, 9.484, 24.253], [0.383, 3.58, 18.502], [6.547, 5.836, 20.503], [9.445, 2.492, 22.862], [1.155, 6.232, 18.935], [6.155, 7.088, 16.034], [3.172, 9.452, 20.042], [9.117, 7.744, 24.674], [6.723, 5.99, 22.67], [5.051, 5.62, 17.107], [5.37, 4.189, 20.944], [6.72, 9.494, 22.664], [4.701, 2.641, 19.595], [3.967, 0.912, 18.686], [0.443, 2.078, 15.767], [5.564, 7.604, 21.077], [6.724, 2.5, 22.668], [5.907, 0.81, 16.144], [8.66, 3.556, 18.257], [1.472, 5.988, 22.67], [2.722, 2.488, 24.256], [6.676, 7.745, 24.623], [6.899, 9.037, 20.511], [8.218, 4.692, 20.133], [7.971, 9.49, 24.248], [4.192, 9.486, 22.862], [0.058, 0.742, 23.148], [7.972, 2.49, 24.252], [6.407, 6.793, 13.478], [7.972, 5.991, 24.255], [2.721, 5.986, 24.257], [0.057, 7.741, 23.149], [3.865, 7.738, 24.68], [1.197, 9.42, 20.505], [3.87, 4.236, 24.682], [0.755, 9.042, 18.643], [5.306, 7.738, 23.152], [0.125, 4.441, 21.052], [4.194, 5.988, 22.869], [9.479, 6.476, 16.255], [1.424, 7.738, 24.625], [0.061, 4.241, 23.152], [4.281, 3.928, 18.015], [0.688, 2.684, 20.352], [9.116, 0.738, 24.673], [9.443, 9.492, 22.856], [8.851, 8.317, 15.878], [3.864, 0.733, 24.675], [1.474, 2.498, 22.669], [3.283, 6.29, 17.605], [0.494, 0.73, 20.954], [3.488, 9.147, 17.6], [2.233, 4.543, 18.323], [5.311, 4.24, 23.156], [6.174, 5.932, 18.59], [1.869, 7.78, 17.635], [5.533, 1.208, 20.912], [4.197, 2.49, 22.868], [1.47, 9.489, 22.666], [9.12, 4.239, 24.676], [5.306, 0.738, 23.15], [0.158, 7.767, 21.026], [9.83, 6.127, 20.041], [1.427, 4.241, 24.63], [6.74, 2.739, 19.011], [9.444, 5.991, 22.866], [3.248, 6.506, 12.623], [2.924, 5.392, 11.569], [6.804, 2.136, 14.214], [2.05, 3.941, 16.418], [2.564, 0.664, 15.004], [4.338, 10.324, 15.155], [6.606, 0.492, 9.936], [7.174, 1.342, 15.611], [8.076, 7.41, 20.249], [6.602, 6.18, 14.882], [2.619, 3.194, 19.852], [1.205, 3.897, 14.165], [0.793, 3.572, 15.634], [5.53, 9.468, 19.067], [9.223, 2.307, 19.677], [10.081, 4.394, 16.018], [4.405, 4.31, 13.977], [6.431, 3.421, 9.879], [4.065, 9.887, 18.823], [8.044, 0.137, 20.579], [6.151, 2.335, 12.813], [5.736, 4.907, 15.218], [7.961, 2.337, 16.496], [8.071, 5.766, 14.962]]}, "structure_after_r2SCAN": {"cell_angstrom": [10.5, 10.5, 30.0], "elements": "O O Si O O Si O Si Si O O O Si O O O O O O O O O O Si O O O O O Si Si O Si Si O O O O Si O O O O Si Si O Si Si Si O O Si Si O Si O O O Si O O O Si O Si O O Si O O O Si O O Hf O O O Hf O Hf O O O O O O Hf O O Hf O O O O O Hf O Hf O Hf O Hf O Hf Hf O Hf Hf Hf O Hf O O Hf O O Hf O Hf O Hf O O O O O O O O Hf Hf O Hf O O O O Hf O Hf O O O P O O O O Li O P O P O O P O O O Li O P O P O O O", "tags": "101110010000011110111100011001100101111000100010100000101101001000011010121221211211122112111121122211222212222121212122112212211112111222211212111111111111111111111111", "positions_angstrom": [[6.24, 8.69, 11.416], [4.267, 9.809, 8.926], [3.39, 1.038, 11.973], [7.292, 2.004, 11.803], [2.73, 2.437, 12.476], [1.011, 0.326, 6.879], [6.202, 9.382, 7.006], [9.419, 8.681, 11.703], [4.406, 6.244, 7.348], [1.91, 1.123, 5.778], [3.037, 5.492, 7.738], [6.726, 3.792, 5.318], [10.164, 8.204, 6.766], [1.049, 6.215, 10.088], [8.823, 8.564, 13.219], [2.834, 10.106, 12.489], [-0.01, 9.936, 14.805], [7.624, 4.59, 7.736], [2.284, 8.874, 10.28], [8.551, 9.791, 10.914], [3.407, 5.913, 13.967], [3.009, 0.964, 10.378], [8.337, 10.475, 7.996], [10.288, 6.881, 9.308], [7.386, 8.302, 9.045], [2.031, 3.884, 9.483], [0.364, 9.349, 11.9], [5.408, 3.419, 7.6], [9.9, 5.67, 8.302], [1.901, 8.964, 11.848], [5.506, 8.082, 12.753], [10.489, 1.35, 7.584], [3.357, 1.663, 6.304], [1.562, 4.818, 10.685], [8.288, 2.269, 6.665], [0.465, 1.424, 13.133], [0.622, 3.802, 11.548], [8.0, 0.122, 14.848], [7.1, 9.443, 10.302], [9.252, 4.658, 5.814], [2.946, 2.609, 7.585], [0.332, 9.541, 6.153], [4.288, 7.235, 11.933], [2.288, 4.052, 7.914], [7.985, 3.82, 6.346], [8.599, 2.178, 9.3], [7.211, 1.988, 10.158], [4.647, 9.438, 7.385], [2.799, 10.154, 9.438], [0.233, 6.815, 6.131], [1.908, 10.267, 8.103], [6.268, 4.406, 8.589], [8.918, 1.454, 7.903], [4.84, 5.424, 5.982], [0.938, 0.735, 14.623], [10.433, 8.205, 8.38], [5.061, 9.049, 13.859], [4.996, 1.134, 12.37], [7.622, 9.087, 7.66], [9.465, 7.376, 10.681], [4.16, 0.255, 6.532], [5.475, 5.844, 8.556], [8.998, 9.316, 14.693], [4.175, 7.852, 7.138], [10.364, 5.351, 6.77], [8.543, 8.26, 6.607], [1.026, 4.237, 6.913], [1.158, 2.812, 12.724], [1.968, 7.508, 12.611], [4.233, 2.712, 5.388], [5.444, 3.583, 12.563], [5.255, 3.833, 6.003], [0.717, 6.89, 15.95], [6.591, 0.437, 24.37], [7.395, 1.665, 20.502], [6.594, 3.936, 24.38], [1.34, 0.435, 24.37], [9.02, 5.54, 17.899], [2.635, 9.177, 24.001], [0.31, 3.37, 18.293], [6.465, 5.55, 20.274], [9.361, 2.185, 22.611], [1.09, 6.003, 18.733], [6.09, 6.92, 15.876], [3.078, 9.134, 19.739], [9.032, 7.437, 24.422], [6.639, 5.683, 22.418], [4.966, 5.372, 16.898], [5.284, 3.902, 20.695], [6.636, 9.187, 22.413], [4.627, 2.361, 19.336], [3.882, 0.633, 18.436], [0.3, 1.961, 15.618], [5.477, 7.314, 20.819], [6.64, 2.193, 22.416], [5.821, 0.656, 16.068], [8.572, 3.349, 18.08], [1.388, 5.681, 22.418], [2.638, 2.181, 24.004], [6.592, 7.438, 24.371], [6.816, 8.746, 20.258], [8.146, 4.415, 19.931], [7.887, 9.183, 23.996], [4.108, 9.179, 22.611], [-0.026, 0.435, 22.896], [7.888, 2.183, 24.0], [6.311, 6.711, 13.312], [7.888, 5.684, 24.003], [2.636, 5.679, 24.006], [-0.027, 7.434, 22.897], [3.781, 7.431, 24.428], [1.113, 9.131, 20.26], [3.786, 3.929, 24.43], [0.645, 8.778, 18.398], [5.222, 7.431, 22.9], [0.054, 4.132, 20.817], [4.11, 5.681, 22.617], [9.351, 6.339, 16.115], [1.339, 7.431, 24.373], [-0.023, 3.934, 22.901], [4.199, 3.675, 17.757], [0.619, 2.388, 20.109], [9.032, 0.431, 24.421], [9.359, 9.185, 22.605], [8.741, 8.219, 15.823], [3.78, 0.426, 24.424], [1.39, 2.191, 22.417], [3.227, 6.065, 17.433], [0.422, 0.43, 20.696], [3.409, 8.917, 17.293], [2.163, 4.319, 18.156], [5.227, 3.933, 22.904], [6.14, 5.62, 18.342], [1.795, 7.539, 17.414], [5.455, 0.924, 20.649], [4.112, 2.184, 22.617], [1.386, 9.182, 22.414], [9.036, 3.932, 24.424], [5.222, 0.431, 22.898], [0.082, 7.485, 20.788], [9.764, 5.852, 19.854], [1.343, 3.934, 24.378], [6.672, 2.487, 18.79], [9.36, 5.684, 22.614], [3.144, 6.474, 12.629], [2.793, 5.301, 11.652], [6.644, 2.044, 14.149], [1.918, 3.834, 16.219], [2.454, 0.578, 14.896], [4.202, 10.163, 15.174], [6.574, 0.485, 9.878], [7.062, 1.199, 15.499], [7.996, 7.126, 20.048], [6.534, 6.058, 14.7], [2.556, 2.912, 19.623], [1.0, 3.806, 14.012], [0.638, 3.458, 15.491], [5.442, 9.172, 18.793], [9.152, 2.036, 19.434], [9.908, 4.245, 15.873], [4.274, 4.235, 13.815], [6.433, 3.413, 9.863], [3.988, 9.61, 18.548], [7.968, -0.16, 20.357], [6.054, 2.26, 12.738], [5.699, 4.759, 14.976], [7.887, 2.187, 16.336], [8.014, 5.683, 14.723]]}, "run_times": ["melt and quench of 2 cells with the learned potential PET-MAD, 64 runs (168 atoms): 2,181 to 4,657 s each on 4 vCPUs (AMD EPYC, Intel Xeon).", "r²SCAN relaxation, 128 runs (168 atoms): 106 to 568 s each on 16 vCPUs (AMD EPYC, Intel Xeon).", "HSE06 single point, 4 runs (168 atoms): 390 to 736 s each on 16 vCPUs (AMD EPYC, Intel Xeon)."]}